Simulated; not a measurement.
{"material": "P6₃/mmc Cr₂AlC(0001) on Pnma Ir₃Si₄(100)", "family": "joints between two conductors", "design": {"substrate": "Ir3Si4", "film": "Cr2AlC", "fit": 1}, "method": "One abrupt interface between two stoichiometric slabs in vacuum, at 0 K, with the film strained to the substrate. Indices are on the axes of each space group's standard setting. Each crystal was relaxed beforehand in r²SCAN+rVV10 in VASP. The learned potential PET-MAD ranked its faces and endings, and with D3 chose the arrangement, and but for magnetic metals and some other magnets set the film's thinning and inner displacements and each slab's far face, which DFT holds as they are. r²SCAN+rVV10 in our DFT code (PAW, 480 eV, dipole correction) relaxed up to 6 Å on each side of the interface, and the same atoms of each slab alone, for up to three pairs of endings. The values are those of the pair with the highest work of separation less the cost of its two cuts, which is the potential's less what the bare slabs gain in DFT.", "check_against_measurements": {"summary": "The works were compared with published values for 30 pairs. The 6 pairs of solid elements, whose values rest on estimated surface energies, were 0.27 J/m² off (root mean square), but the 24 of a metal on a carbide, nitride or boride, mostly measured as liquid drops and then raised by 28% (the median by which the solid metals' calculated surface energies exceed their liquids' measured surface tensions), were 1.3 J/m² too high on average, and their differences hardly beat predicting none (1.15 against 1.26 J/m²). The work functions of 41 faces, nearly all of elements, were 0.31 eV off, and 0.11 eV too low on average. Works between other compounds, and the distance, are unchecked. About a fifth of the library was added after this comparison: most of its magnets, ordered alloys and semimetals, every crystal of over 24 atoms, and those with Pr, Nd or a noble gas.", "properties": {"work of separation": {"bar": "missed, with an error in a change of 1.18 J/m², against a bar of 0.45 and 1.44 for predicting no change", "least_change_taken_as_resolved": "1.45 J/m²"}, "contact potential": {"bar": "missed, with an error in a change of 0.41 eV, against a bar of 0.30 and 0.82 for predicting no change", "least_change_taken_as_resolved": "0.45 eV"}}}, "warnings": ["Cr₂AlC is taken to have no magnetic order, and so has no spin here, whether or not r²SCAN would give it a moment.", "Only those faces of Ir₃Si₄ that have small cells were tried, so it may have one of lower energy.", "Nothing tests how far the two crystals would react in time, or whether this interface could be grown. Other faces, endings or oxygen contents can give very different values."], "substrate": {"formula": "Ir3Si4", "space_group": "Pnma", "lattice_lengths_A": [18.859, 3.691, 5.79], "face": "(100)", "cells_in_the_ending": 1, "outer_planes_before_relaxing": "Si, Ir₂ at 1.0 Å, Si at 1.6 Å, Si at 2.6 Å", "on_the_relaxed_bare_face": "each element's outermost atom lies at a depth of 0.0 Å for Si and 0.9 Å for Ir", "bare_work_function_eV": 4.86}, "film": {"formula": "Cr2AlC", "space_group": "P6_3/mmc", "lattice_lengths_A": [2.824, 2.824, 12.603], "face": "(0001)", "cells_in_the_ending": 1, "outer_planes_before_relaxing": "Cr, C at 1.1 Å, Cr at 2.1 Å", "on_the_relaxed_bare_face": "each element's outermost atom lies at a depth of 0.0 Å for Cr, 1.0 Å for C and 4.1 Å for Al", "note": "The lattice lengths are the unstrained crystal's, and the bare levels the strained film's.", "bare_work_function_eV": 4.69}, "fit": "12 cells of Cr₂AlC(0001) on 4 of Ir₃Si₄(100), with [11-20] along [001], in 85.5 Å² and 208 atoms; the film is strained by +2.5% and +0.6% in the plane and −1.3% along its normal", "values": {"work_of_separation_J_per_m2": 4.29, "shortest_distance_across_A": 2.21, "contact_potential_eV": -0.17}, "standard_errors": {"work_of_separation_J_per_m2": 0.17, "contact_potential_eV": 0.19, "shortest_distance_across_A": 0.07}, "definitions": {"work_of_separation_J_per_m2": "The energy to part the interface into two relaxed slabs, with the film still strained.", "shortest_distance_across_A": "The shortest distance between an atom of the substrate and one of the film.", "contact_potential_eV": "The film's work function less the substrate's, on the bare faces that join.", "standard_errors": "Rough allowances for tied endings, a field in a slab, charge in r²SCAN's bands or a semimetal's gap on the k-mesh. They aren't statistical, and leave out the method's own error."}, "search": ["the learned potential PET-MAD, with D3's dispersion, relaxed 48 placings of 6 pairs of endings, and has a work of separation of 4.38 J/m² for this one", "Ir₃Si₄ ends, before relaxing and in one cell of its face, in Si, Ir₂ at 1.0 Å, Si at 1.6 Å, Si at 2.6 Å", "Cr₂AlC ends, before relaxing and in one cell of its face, in Cr, C at 1.1 Å, Cr at 2.1 Å"], "other_endings": ["in the same DFT with Ir₃Si₄ ending in Si, Si at 1.0 Å, Ir₂ at 1.6 Å, Si at 2.6 Å, which ranks 0.05 J/m² behind: contact potential +0.21 eV and work of separation 4.10 J/m², with a bare work function of 4.48 eV for Ir₃Si₄ and Cr–Si nearest across (its joined cell's furthest atom, of Si, moved 1.07 Å)", "in the same DFT with Ir₃Si₄ ending in Si, Ir at 0.3 Å, Ir at 1.5 Å, Si at 1.9 Å, which ranks 0.18 J/m² behind: contact potential +0.00 eV and work of separation 3.96 J/m², with a bare work function of 4.69 eV for Ir₃Si₄ and Cr–Si nearest across (its joined cell's furthest atom, of Si, moved 1.34 Å; less sure, for a rearranged joined cell)", "another pair of endings ties with the first, in this ranking or in the potential's alone, so its values could have come first"], "bonding": "shortest distance across 2.21 Å (Cr–Si, the film's atom first); contacts within 1.17 times their covalent radii and 0.7 Å of both atoms' shortest: Cr–Si 9.4 per nm² at 2.21–2.58 Å, Cr–Ir 15.2 per nm² at 2.69–3.28 Å", "structure": {"cell_A": [[0.0, 5.79, 0.0], [-14.764, 0.0, 0.0], [0.0, 0.0, 43.2]], "symbols": "Si Ir Ir Si Si Si Ir Ir Si Si Si Ir Ir Si Si Ir Ir Si Si Si Ir Ir Si Si Si Ir Ir Si Si Ir Ir Si Si Si Ir Ir Si Si Si Ir Ir Si Si Ir Ir Si Si Si Ir Ir Si Si Si Ir Ir Si Si Ir Ir Si Si Si Ir Ir Si Si Si Ir Ir Si Si Ir Ir Si Si Si Ir Ir Si Si Si Ir Ir Si Si Ir Ir Si Si Si Ir Ir Si Si Si Ir Ir Si Si Ir Ir Si Si Si Ir Ir Si Si Si Ir Ir Si Al Cr C Cr Al Cr C Cr Al Cr C Cr Al Cr C Cr Al Cr C Cr Al Cr C Cr Al Cr C Cr Al Cr C Cr Al Cr C Cr Al Cr C Cr Al Cr C Cr Al Cr C Cr Al Cr C Cr Al Cr C Cr Al Cr C Cr Al Cr C Cr Al Cr C Cr Al Cr C Cr Al Cr C Cr Al Cr C Cr Al Cr C Cr Al Cr C Cr Al Cr C Cr Al Cr C Cr", "substrate_atoms": 112, "positions_from_the_learned_potential_A": [[-8.31, 1.75, 6.66], [-10.16, 2.94, 7.59], [-8.31, 5.16, 7.54], [-10.16, 0.63, 7.98], [-8.31, 3.32, 9.11], [-8.31, 0.15, 9.82], [-10.15, 1.72, 10.21], [-8.31, 4.03, 11.39], [-10.15, 5.64, 11.74], [-10.15, 2.45, 12.51], [-8.3, 5.14, 13.51], [-10.15, 0.62, 14.08], [-8.3, 2.9, 14.12], [-10.15, 4.15, 15.14], [-8.3, 1.25, 15.89], [-10.15, 0.0, 16.91], [-8.3, 3.52, 16.95], [-10.15, 2.25, 17.52], [-8.3, 5.34, 18.52], [-8.31, 2.71, 19.26], [-10.15, 1.12, 19.66], [-8.31, 4.61, 20.81], [-10.17, 3.03, 21.18], [-10.08, 0.45, 21.97], [-8.28, 3.37, 22.87], [-10.1, 2.26, 23.62], [-8.19, 5.64, 23.58], [-10.18, 4.66, 24.23], [-4.62, 1.75, 6.66], [-6.46, 2.94, 7.59], [-4.62, 5.16, 7.54], [-6.47, 0.63, 7.98], [-4.62, 3.32, 9.11], [-4.62, 0.15, 9.82], [-6.46, 1.72, 10.21], [-4.61, 4.03, 11.39], [-6.46, 5.64, 11.74], [-6.46, 2.45, 12.51], [-4.61, 5.14, 13.51], [-6.46, 0.62, 14.08], [-4.61, 2.9, 14.12], [-6.46, 4.15, 15.14], [-4.61, 1.25, 15.89], [-6.46, 0.0, 16.91], [-4.61, 3.52, 16.95], [-6.46, 2.25, 17.52], [-4.61, 5.34, 18.52], [-4.6, 2.71, 19.26], [-6.46, 1.08, 19.58], [-4.61, 4.62, 20.82], [-6.46, 2.98, 21.09], [-6.45, 0.25, 21.82], [-4.64, 3.38, 22.87], [-6.45, 2.07, 23.34], [-4.71, 5.62, 23.62], [-6.47, 4.16, 24.29], [-0.93, 1.75, 6.66], [-2.77, 2.94, 7.59], [-0.93, 5.16, 7.54], [-2.78, 0.63, 7.98], [-0.93, 3.32, 9.11], [-0.92, 0.15, 9.82], [-2.77, 1.72, 10.21], [-0.92, 4.03, 11.39], [-2.77, 5.64, 11.74], [-2.77, 2.45, 12.51], [-0.92, 5.14, 13.51], [-2.77, 0.62, 14.08], [-0.92, 2.9, 14.12], [-2.77, 4.15, 15.14], [-0.92, 1.25, 15.89], [-2.77, 0.0, 16.91], [-0.92, 3.52, 16.95], [-2.77, 2.25, 17.52], [-0.92, 5.34, 18.52], [-0.92, 2.73, 19.27], [-2.77, 1.11, 19.64], [-0.93, 4.6, 20.82], [-2.76, 3.01, 21.17], [-2.84, 0.43, 21.95], [-0.93, 3.47, 22.96], [-2.83, 2.24, 23.58], [-0.94, 0.09, 23.45], [-2.72, 4.59, 24.23], [-12.0, 1.75, 6.66], [-13.85, 2.94, 7.59], [-12.0, 5.16, 7.54], [-13.85, 0.63, 7.98], [-12.0, 3.32, 9.11], [-12.0, 0.15, 9.82], [-13.84, 1.72, 10.21], [-12.0, 4.03, 11.39], [-13.84, 5.64, 11.74], [-13.84, 2.45, 12.51], [-12.0, 5.14, 13.51], [-13.84, 0.62, 14.08], [-12.0, 2.9, 14.12], [-13.84, 4.15, 15.14], [-12.0, 1.25, 15.89], [-13.84, 0.0, 16.91], [-12.0, 3.52, 16.95], [-13.84, 2.25, 17.52], [-12.0, 5.34, 18.52], [-11.99, 2.73, 19.28], [-13.84, 1.14, 19.66], [-11.99, 4.61, 20.83], [-13.84, 3.08, 21.19], [-13.85, 0.55, 21.96], [-11.98, 3.5, 22.98], [-13.84, 2.37, 23.7], [-12.0, 0.1, 23.47], [-13.86, 4.73, 24.27], [-9.72, 2.38, 36.54], [-8.91, 0.93, 34.39], [-8.09, 2.38, 33.36], [-9.73, 2.38, 32.29], [-8.92, 0.94, 30.19], [-9.73, 2.37, 28.08], [-8.11, 2.4, 26.99], [-8.93, 0.95, 25.94], [-12.18, 3.83, 36.54], [-11.37, 2.38, 34.39], [-10.55, 3.83, 33.36], [-12.19, 3.83, 32.29], [-11.36, 2.36, 30.22], [-12.16, 3.75, 28.18], [-10.56, 3.79, 27.06], [-11.42, 2.34, 25.96], [-9.72, 5.28, 36.54], [-8.91, 3.83, 34.39], [-8.09, 5.28, 33.36], [-9.73, 5.28, 32.29], [-8.92, 3.84, 30.2], [-9.74, 5.29, 28.08], [-8.11, 5.34, 27.04], [-8.92, 3.88, 25.98], [-12.18, 0.94, 36.54], [-11.37, 5.28, 34.39], [-10.55, 0.93, 33.36], [-12.19, 0.93, 32.29], [-11.36, 5.26, 30.22], [-12.18, 0.91, 28.15], [-10.55, 0.94, 27.0], [-11.44, 5.24, 26.12], [-14.64, 2.38, 36.54], [-13.83, 0.93, 34.39], [-13.01, 2.38, 33.36], [-14.65, 2.38, 32.29], [-13.84, 0.92, 30.23], [-14.66, 2.3, 28.16], [-12.99, 2.27, 27.11], [-13.77, 0.81, 25.95], [-2.34, 3.83, 36.54], [-1.52, 2.38, 34.39], [-0.71, 3.83, 33.36], [-2.35, 3.83, 32.29], [-1.55, 2.38, 30.21], [-2.38, 3.81, 28.1], [-0.74, 3.77, 27.11], [-1.5, 2.35, 25.95], [-14.64, 5.28, 36.54], [-13.83, 3.83, 34.39], [-13.01, 5.28, 33.36], [-14.65, 5.28, 32.29], [-13.85, 3.8, 30.22], [-14.68, 5.28, 28.18], [-13.04, 5.23, 27.21], [-13.81, 3.74, 26.27], [-2.34, 0.94, 36.54], [-1.52, 5.28, 34.39], [-0.71, 0.93, 33.36], [-2.35, 0.93, 32.29], [-1.56, 5.28, 30.21], [-2.34, 0.97, 28.08], [-0.67, 0.94, 27.02], [-1.48, 5.25, 26.11], [-4.8, 2.38, 36.54], [-3.98, 0.93, 34.39], [-3.17, 2.38, 33.36], [-4.81, 2.38, 32.29], [-3.99, 0.97, 30.21], [-4.76, 2.45, 28.1], [-3.15, 2.4, 26.98], [-3.96, 0.94, 25.96], [-7.26, 3.83, 36.54], [-6.45, 2.38, 34.39], [-5.63, 3.83, 33.36], [-7.27, 3.83, 32.29], [-6.46, 2.41, 30.2], [-7.31, 3.89, 28.1], [-5.64, 3.93, 27.12], [-6.43, 2.51, 26.09], [-4.8, 5.28, 36.54], [-3.98, 3.83, 34.39], [-3.17, 5.28, 33.36], [-4.81, 5.28, 32.29], [-4.0, 3.85, 30.21], [-4.8, 5.35, 28.13], [-3.17, 5.31, 27.07], [-4.01, 3.9, 26.0], [-7.26, 0.94, 36.54], [-6.45, 5.28, 34.39], [-5.63, 0.93, 33.36], [-7.27, 0.93, 32.29], [-6.47, 5.3, 30.2], [-7.28, 1.0, 28.1], [-5.57, 1.05, 27.06], [-6.44, 5.45, 26.08]], "relaxed_positions_A": [[-8.31, 1.75, 6.66], [-10.16, 2.94, 7.59], [-8.31, 5.16, 7.54], [-10.16, 0.63, 7.98], [-8.31, 3.32, 9.11], [-8.31, 0.15, 9.82], [-10.15, 1.72, 10.21], [-8.31, 4.03, 11.39], [-10.15, 5.64, 11.74], [-10.15, 2.45, 12.51], [-8.3, 5.14, 13.51], [-10.15, 0.62, 14.08], [-8.3, 2.9, 14.12], [-10.15, 4.15, 15.14], [-8.3, 1.25, 15.89], [-10.15, 0.0, 16.91], [-8.3, 3.52, 16.95], [-10.15, 2.25, 17.52], [-8.3, 5.34, 18.52], [-8.31, 2.73, 19.28], [-10.15, 1.13, 19.66], [-8.31, 4.64, 20.81], [-10.16, 3.05, 21.18], [-10.04, 0.5, 21.99], [-8.28, 3.42, 22.9], [-10.09, 2.29, 23.66], [-8.19, 5.67, 23.62], [-10.18, 4.69, 24.27], [-4.62, 1.75, 6.66], [-6.46, 2.94, 7.59], [-4.62, 5.16, 7.54], [-6.47, 0.63, 7.98], [-4.62, 3.32, 9.11], [-4.62, 0.15, 9.82], [-6.46, 1.72, 10.21], [-4.61, 4.03, 11.39], [-6.46, 5.64, 11.74], [-6.46, 2.45, 12.51], [-4.61, 5.14, 13.51], [-6.46, 0.62, 14.08], [-4.61, 2.9, 14.12], [-6.46, 4.15, 15.14], [-4.61, 1.25, 15.89], [-6.46, 0.0, 16.91], [-4.61, 3.52, 16.95], [-6.46, 2.25, 17.52], [-4.61, 5.34, 18.52], [-4.6, 2.73, 19.28], [-6.46, 1.08, 19.58], [-4.6, 4.63, 20.82], [-6.45, 2.98, 21.1], [-6.44, 0.3, 21.84], [-4.62, 3.4, 22.91], [-6.45, 2.1, 23.36], [-4.71, 5.64, 23.65], [-6.47, 4.17, 24.31], [-0.93, 1.75, 6.66], [-2.77, 2.94, 7.59], [-0.93, 5.16, 7.54], [-2.78, 0.63, 7.98], [-0.93, 3.32, 9.11], [-0.92, 0.15, 9.82], [-2.77, 1.72, 10.21], [-0.92, 4.03, 11.39], [-2.77, 5.64, 11.74], [-2.77, 2.45, 12.51], [-0.92, 5.14, 13.51], [-2.77, 0.62, 14.08], [-0.92, 2.9, 14.12], [-2.77, 4.15, 15.14], [-0.92, 1.25, 15.89], [-2.77, 0.0, 16.91], [-0.92, 3.52, 16.95], [-2.77, 2.25, 17.52], [-0.92, 5.34, 18.52], [-0.92, 2.74, 19.29], [-2.77, 1.12, 19.65], [-0.92, 4.62, 20.81], [-2.75, 3.03, 21.18], [-2.87, 0.47, 21.98], [-0.92, 3.51, 22.99], [-2.79, 2.27, 23.62], [-0.93, 0.09, 23.43], [-2.7, 4.62, 24.27], [-12.0, 1.75, 6.66], [-13.85, 2.94, 7.59], [-12.0, 5.16, 7.54], [-13.85, 0.63, 7.98], [-12.0, 3.32, 9.11], [-12.0, 0.15, 9.82], [-13.84, 1.72, 10.21], [-12.0, 4.03, 11.39], [-13.84, 5.64, 11.74], [-13.84, 2.45, 12.51], [-12.0, 5.14, 13.51], [-13.84, 0.62, 14.08], [-12.0, 2.9, 14.12], [-13.84, 4.15, 15.14], [-12.0, 1.25, 15.89], [-13.84, 0.0, 16.91], [-12.0, 3.52, 16.95], [-13.84, 2.25, 17.52], [-12.0, 5.34, 18.52], [-11.99, 2.74, 19.29], [-13.84, 1.14, 19.65], [-11.99, 4.62, 20.81], [-13.83, 3.1, 21.19], [-13.84, 0.6, 21.96], [-11.97, 3.53, 23.02], [-13.83, 2.39, 23.74], [-11.99, 0.11, 23.44], [-13.84, 4.77, 24.27], [-9.73, 2.42, 36.55], [-8.92, 0.97, 34.4], [-8.1, 2.42, 33.36], [-9.74, 2.42, 32.29], [-8.93, 0.97, 30.21], [-9.73, 2.41, 28.11], [-8.11, 2.42, 27.03], [-8.95, 0.97, 25.98], [-12.19, 3.87, 36.55], [-11.38, 2.42, 34.4], [-10.56, 3.87, 33.36], [-12.2, 3.87, 32.29], [-11.37, 2.39, 30.23], [-12.18, 3.82, 28.21], [-10.57, 3.84, 27.1], [-11.39, 2.41, 26.03], [-9.73, 5.32, 36.55], [-8.92, 3.87, 34.4], [-8.1, 5.32, 33.36], [-9.74, 5.32, 32.29], [-8.94, 3.86, 30.22], [-9.74, 5.33, 28.12], [-8.12, 5.36, 27.06], [-8.93, 3.89, 26.02], [-12.19, 0.98, 36.55], [-11.38, 5.32, 34.4], [-10.56, 0.97, 33.36], [-12.2, 0.97, 32.29], [-11.38, 5.31, 30.24], [-12.19, 0.95, 28.16], [-10.56, 0.97, 27.04], [-11.44, 5.29, 26.13], [-14.65, 2.42, 36.55], [-13.84, 0.97, 34.4], [-13.02, 2.42, 33.36], [-14.66, 2.42, 32.29], [-13.85, 0.96, 30.24], [-14.67, 2.36, 28.17], [-13.0, 2.33, 27.14], [-13.83, 0.89, 26.01], [-2.35, 3.87, 36.55], [-1.53, 2.42, 34.4], [-0.72, 3.87, 33.36], [-2.36, 3.87, 32.29], [-1.56, 2.42, 30.23], [-2.37, 3.85, 28.14], [-0.73, 3.82, 27.12], [-1.55, 2.4, 26.01], [-14.65, 5.32, 36.55], [-13.84, 3.87, 34.4], [-13.02, 5.32, 33.36], [-14.66, 5.32, 32.29], [-13.86, 3.85, 30.24], [-14.68, 5.29, 28.21], [-13.05, 5.27, 27.21], [-13.82, 3.78, 26.25], [-2.35, 0.98, 36.55], [-1.53, 5.32, 34.4], [-0.72, 0.97, 33.36], [-2.36, 0.97, 32.29], [-1.57, 5.32, 30.23], [-2.35, 0.99, 28.13], [-0.7, 0.98, 27.07], [-1.48, 5.31, 26.13], [-4.81, 2.42, 36.55], [-3.99, 0.97, 34.4], [-3.18, 2.42, 33.36], [-4.82, 2.42, 32.29], [-4.01, 1.0, 30.22], [-4.78, 2.47, 28.12], [-3.17, 2.43, 27.02], [-3.97, 0.95, 26.01], [-7.27, 3.87, 36.55], [-6.45, 2.42, 34.4], [-5.64, 3.87, 33.36], [-7.28, 3.87, 32.29], [-6.47, 2.44, 30.22], [-7.31, 3.92, 28.15], [-5.66, 3.95, 27.15], [-6.45, 2.52, 26.11], [-4.81, 5.32, 36.55], [-3.99, 3.87, 34.4], [-3.18, 5.32, 33.36], [-4.82, 5.32, 32.29], [-4.01, 3.88, 30.23], [-4.81, 5.36, 28.17], [-3.17, 5.35, 27.11], [-4.01, 3.95, 26.05], [-7.27, 0.98, 36.55], [-6.45, 5.32, 34.4], [-5.64, 0.97, 33.36], [-7.28, 0.97, 32.29], [-6.48, 5.34, 30.22], [-7.29, 1.02, 28.12], [-5.58, 1.06, 27.09], [-6.44, 5.45, 26.11]], "largest_force_eV_per_A": 0.05}, "run_times": ["structure search with the learned potential PET-MAD and D3 (208 atoms): 427 s on 16 vCPUs (AMD EPYC).", "r²SCAN+rVV10 relaxation of a slab in our DFT code, 7 runs (96 to 208 atoms): 130 to 2,409 s each on 16 vCPUs (AMD EPYC).", "r²SCAN+rVV10 single point of a slab in our DFT code, 7 runs (96 to 208 atoms): 63 to 522 s each on 16 vCPUs (AMD EPYC)."]}